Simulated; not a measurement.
{"formula": "GeTe", "space_group": "R3m", "property": "relaxed structure and ground state", "method": {"name": "SCAN", "program": "VASP 6.6.1", "in_general": "The crystal is relaxed with density functional theory in VASP, a plane-wave PAW code, using SCAN, a meta-GGA functional, with spin. DFT starts from a learned potential's guess (PET-MAD or PET-OMat) where that lies near the starting structure, and from the starting structure too where the guess goes far. A few collinear magnetic orders are tried wherever a moment survives, and the relaxation keeps the starting symmetry unless such an order lowers it. All this is at 0 K, for perfectly ordered crystals, without zero-point energy, spin–orbit coupling, a Hubbard U or long-range dispersion forces. VASP gives the energies, forces and stresses, and our own optimiser moves the atoms and the cell, with the stress corrected for the finite cutoff.", "caveats": ["Spin–orbit coupling, which is left out, may narrow or close this gap. In our tests on 257 tellurides, pooled over methods from PBE and r²SCAN to hybrids and G₀W₀, it took 0.2 eV off the gap in the median, and up to 0.6."]}, "structure": {"cell": {"a": 4.18, "c": 10.534}, "sites": [["Ge", "3a", 0, 0, 0], ["Te", "3a", 0, 0, 0.4751]], "relaxed_in": "SCAN", "starting_structure": "a calculated one from the Materials Project", "before_relaxation": {"space_group": "R3m", "cell": {"a": 4.189, "c": 11.037}, "sites": [["Ge", "3a", 0, 0, 0], ["Te", "3a", 0, 0, 0.4634]]}}, "values": {"volume_Å3_per_atom": 26.56, "density_g_per_cm3": 6.26, "formation_energy_eV_per_atom": -0.045, "band_gap_eV": 0.42, "least_direct_gap_eV": 0.51, "magnetic_order": "none"}, "notes_on_the_results": {"notes": ["Relaxed GeTe: space group R3m, 2 atoms in the primitive cell, 26.56 Å³ per atom, 6.26 g/cm³", "Neighbours: Ge has 6 Te (3 at 2.84 and 3 at 3.15 Å). Te has 6 Ge (3 at 2.84 and 3 at 3.15 Å).", "Formation energy: −0.045 eV per atom, from Ge (space group Fd-3m) and trigonal Te (space group P3_121).", "Magnetism: no moments survive from a start with parallel spins.", "Band gap (SCAN): 0.42 eV, indirect, from a point near k = (0.19, 0, 0.71) to the zone-boundary point k = (0.5, 0, 0.5). The least direct gap is 0.51 eV, at the zone-boundary point k = (0.5, 0, 0.5). Spin–orbit coupling, which is left out, may narrow or close this gap. In our tests on 257 tellurides, pooled over methods from PBE and r²SCAN to hybrids and G₀W₀, it took 0.2 eV off the gap in the median, and up to 0.6. Here k is in the reciprocal axes of the conventional cell."]}, "run_times": {"this_calculation": ["VASP, SCAN single point (2 atoms, 108 k-points, spin-polarised, light settings): 67 s on 4 vCPUs (AMD EPYC).", "The learned potential PET-OMat, finite-difference Hessian to precondition DFT's relaxation, 2 runs (2 atoms): 8 s each on 4 vCPUs (AMD EPYC).", "VASP, SCAN relaxation, 2 runs (2 atoms): 4.9 min (7×7×7 k-mesh, 4 steps) and 5.5 min (108 k-points, 5 steps) on 4 vCPUs (AMD EPYC).", "VASP, SCAN single point with band energies, 2 runs (2 atoms, 7×7×7 k-mesh): 2.4 min (bands at 37 k-points) and 7.8 min (bands at 349 k-points) on 4 vCPUs (AMD EPYC).", "Together these used 88 vCPU-minutes."]}}